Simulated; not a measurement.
{"material": "amorphous Al₁O₁.₂₉N₀.₁₄ on monolayer MoSe₂", "family": "amorphous insulators on monolayer channels", "design": {"channel": "MoSe2", "host": "Al", "guest": null, "share": 0.4, "nitrogen": 0.1}, "what": "one periodic stack of amorphous Al₁O₁.₂₉N₀.₁₄ and monolayer MoSe₂, with two interfaces", "formula": "Al61Mo12H8N9O82Se24", "method": "A stack is periodic, with one perfect trigonal prismatic sheet of 12 formula units between the two faces of a film of the insulator. The film was melted and quenched alone by the learned potential PET-MAD, with every mass set to 25 u, and four hydrogens on each face, which extra anions balance (two H₂O in an oxide). Restraints kept it within 21 Å, the anions apart, and each hydrogen on an anion near its face. That potential, with D3's dispersion, laid the sheet on the film and set the stack's height. Then r²SCAN+rVV10 relaxed its atoms for up to about eight steps at Γ, and r²SCAN at one other k-point lined up the sheet and the film's middle by the potentials at their atoms. The insulator's edges are medians over 6 cells of the glass alone, which PET-MAD quenched and r²SCAN relaxed. They are from PBE0 with 1/ε∞ of exact exchange, in one snapshot of PET-MAD's zero-point and 300 K vibrations. The sheet is cut from the 2H crystal, as r²SCAN+rVV10 relaxes that. Its edges are the free sheet's in HSE06, each moved as spin–orbit coupling moves r²SCAN's. The code is our DFT code, but for the crystal, the spin–orbit shifts and the glass's ε∞, which are VASP's.", "check_against_measurements": {"summary": "This method failed its check, against 20 barriers for holes by photoemission on MoS₂ and WS₂ of one or more layers. A change of insulator was 1.31 eV off (root mean square), where 0.5 was allowed and predicting no change gives 1.28. The values were 1.0 eV off, and the worst, one each of TiO₂ and ZnO, 2.5 eV. Three changes of channel on silica were 0.95 eV off, against 0.57. Six conduction edges by internal photoemission were from 0.4 eV too low to 1.4 eV too high. These figures are from before hydrogen was tethered to the anions in the melt. The channel's gap, which the barrier for electrons subtracts, is unchecked, as are the density, the permittivity and the bonds.", "properties": {}}, "caveats": ["The barriers rest on the dipoles of the film's faces, which the potential and the assumed amount of hydrogen set, and the standard errors leave that out. The potential feels no long-range field, and nothing keeps a film unpolarised. So a stack's barriers are for the film's middle, between faces whose own can differ by 2 eV. An insulator that is grown on a sheet may meet it quite differently, and its screening of the sheet's gap isn't included.", "A stack has a gap if r²SCAN gives it over 0.3 eV at its one k-point. The others are averaged in, and the mean is unsound if they are the majority.", "By our own rule, a cell is partly crystallised if its cations' strongest Bragg peak is over half a perfect crystal's. Glassy ones have 0.15 to 0.4 of it, and some lie between.", "The hybrid's gaps of these glasses can miss those of real films by about 2 eV either way. Silica's is 9.9 eV against a measured 8.9 (Afanas'ev and Stesmans, 2000).", "The quick quench leaves defects in some films, such as molecules of water, or silicon with under four anions."], "this_stack": {"electron_barrier_ev": 1.636, "hole_barrier_ev": 3.045, "r2scan_gap_at_one_k_point_ev": 1.981}, "mean_of_all_stacks": {"electron_barrier_ev": 1.577, "hole_barrier_ev": 3.103, "percent_with_a_gap": 100.0}, "partly_crystallised": false, "strongest_bragg_peak_of_the_cations": 0.205, "closest_pair_across_without_hydrogen": {"atoms": "Se–O", "angstrom": 2.92}, "hydrogens_on_no_anion": 0, "oxygens_with_two_or_more_hydrogens": 0, "quench_ps": 13.8, "structure_from_learned_potential": {"lattice_angstrom": [[11.46, 0.0, 0.0], [-5.73, 9.924, 0.0], [0.0, 0.0, 26.244]], "sites_fractional": [["Mo", 0.1704, 0.6731, 0.0671], ["Se", 0.835, 0.3389, 0.0067], ["Se", 0.8367, 0.3407, 0.13], ["Mo", 0.3369, 0.0059, 0.067], ["Se", 0.0032, 0.672, 0.0039], ["Se", 0.0051, 0.6751, 0.1306], ["Mo", 0.1711, 0.173, 0.066], ["Se", 0.8363, 0.8391, 0.0039], ["Se", 0.8373, 0.8398, 0.1301], ["Mo", 0.3358, 0.5049, 0.0671], ["Se", 0.0024, 0.1726, 0.0035], ["Se", 0.005, 0.1714, 0.1292], ["Mo", 0.5031, 0.8396, 0.0673], ["Se", 0.1692, 0.5054, 0.0039], ["Se", 0.1701, 0.5068, 0.13], ["Mo", 0.5029, 0.3391, 0.0677], ["Se", 0.1706, 0.0054, 0.0034], ["Se", 0.1706, 0.007, 0.129], ["Mo", 0.6701, 0.6726, 0.0675], ["Se", 0.3383, 0.3401, 0.0035], ["Se", 0.3355, 0.3384, 0.13], ["Mo", 0.8364, 0.0057, 0.067], ["Se", 0.5031, 0.6725, 0.0046], ["Se", 0.5026, 0.6723, 0.1301], ["Mo", 0.6683, 0.1709, 0.0685], ["Se", 0.337, 0.8391, 0.0039], ["Se", 0.3366, 0.8398, 0.1302], ["Mo", 0.8375, 0.5084, 0.068], ["Se", 0.5044, 0.1732, 0.0046], ["Se", 0.5017, 0.1718, 0.131], ["Mo", 0.004, 0.8398, 0.0668], ["Se", 0.6703, 0.5059, 0.0047], ["Se", 0.6696, 0.5063, 0.1309], ["Mo", 0.0044, 0.3393, 0.0674], ["Se", 0.6698, 0.0068, 0.0043], ["Se", 0.6698, 0.0046, 0.1308], ["O", 0.8714, 0.1519, 0.4747], ["Al", 0.8189, 0.4964, 0.6206], ["Al", 0.962, 0.5389, 0.5245], ["Al", 0.5348, 0.2917, 0.4893], ["O", 0.0538, 0.8312, 0.4459], ["N", 0.9906, 0.5721, 0.5928], ["O", 0.4692, 0.8796, 0.6519], ["O", 0.2183, 0.5552, 0.5719], ["O", 0.5527, 0.3397, 0.5534], ["O", 0.1459, 0.4508, 0.7676], ["O", 0.6999, 0.896, 0.718], ["O", 0.7757, 0.0969, 0.6666], ["Al", 0.2529, 0.0304, 0.297], ["Al", 0.8511, 0.2526, 0.6344], ["O", 0.0119, 0.0968, 0.2884], ["Al", 0.6496, 0.5252, 0.6839], ["Al", 0.9764, 0.2644, 0.5257], ["N", 0.4031, 0.2002, 0.3033], ["O", 0.8481, 0.5758, 0.4996], ["O", 0.9766, 0.1678, 0.7371], ["O", 0.3332, 0.8633, 0.4803], ["Al", 0.1395, 0.5129, 0.6324], ["O", 0.879, 0.366, 0.8993], ["Al", 0.5537, 0.3386, 0.7864], ["Al", 0.1028, 0.0105, 0.6262], ["O", 0.6505, 0.2695, 0.8109], ["Al", 0.9461, 0.3303, 0.3655], ["O", 0.4162, 0.7729, 0.3881], ["O", 0.466, 0.3873, 0.6715], ["N", 0.7431, 0.3136, 0.613], ["O", 0.0419, 0.9348, 0.7465], ["O", 0.3598, 0.1561, 0.4971], ["O", 0.0639, 0.4127, 0.3144], ["O", 0.1537, 0.0245, 0.3527], ["Al", 0.9831, 0.9803, 0.3346], ["O", 0.7547, 0.6917, 0.4159], ["Al", 0.1146, 0.3435, 0.7129], ["O", 0.3183, 0.6637, 0.3068], ["N", 0.4043, 0.7234, 0.7439], ["Al", 0.1022, 0.8421, 0.7166], ["Al", 0.3001, 0.7827, 0.3453], ["N", 0.0716, 0.0296, 0.5554], ["O", 0.9066, 0.1795, 0.5821], ["O", 0.5974, 0.0112, 0.278], ["O", 0.3437, 0.2963, 0.3919], ["Al", 0.1744, 0.778, 0.449], ["O", 0.1499, 0.9389, 0.2482], ["Al", 0.2218, 0.3608, 0.8039], ["O", 0.8927, 0.5038, 0.81], ["Al", 0.4566, 0.1023, 0.3529], ["Al", 0.5934, 0.3122, 0.293], ["Al", 0.4578, 0.6516, 0.3481], ["Al", 0.8716, 0.0279, 0.6992], ["Al", 0.7156, 0.2058, 0.7611], ["Al", 0.4157, 0.9562, 0.6042], ["O", 0.5661, 0.6292, 0.6863], ["Al", 0.1135, 0.7312, 0.6178], ["O", 0.3683, 0.6456, 0.5011], ["O", 0.9115, 0.7993, 0.3371], ["O", 0.8316, 0.3489, 0.4079], ["O", 0.3666, 0.3866, 0.4965], ["O", 0.668, 0.4742, 0.748], ["Al", 0.7262, 0.5857, 0.468], ["O", 0.3416, 0.9441, 0.3222], ["O", 0.1183, 0.6424, 0.4919], ["O", 0.046, 0.2908, 0.4017], ["Al", 0.7891, 0.2536, 0.4644], ["Al", 0.6934, 0.8345, 0.8407], ["O", 0.6868, 0.5432, 0.6141], ["Al", 0.5661, 0.7316, 0.7362], ["O", 0.1878, 0.6709, 0.6637], ["O", 0.4798, 0.3981, 0.8278], ["O", 0.149, 0.7368, 0.3821], ["O", 0.3428, 0.5262, 0.8287], ["O", 0.8508, 0.57, 0.3717], ["O", 0.2466, 0.3092, 0.7424], ["Al", 0.5737, 0.2204, 0.5928], ["O", 0.4416, 0.573, 0.4118], ["Al", 0.7505, 0.8432, 0.4132], ["Al", 0.4297, 0.0433, 0.4842], ["Al", 0.0321, 0.6683, 0.8125], ["O", 0.0945, 0.2343, 0.837], ["Al", 0.7045, 0.8089, 0.5146], ["O", 0.9084, 0.368, 0.5107], ["O", 0.0138, 0.3597, 0.6606], ["O", 0.8856, 0.9938, 0.3866], ["O", 0.8482, 0.2025, 0.3214], ["Al", 0.2289, 0.4884, 0.2935], ["O", 0.5846, 0.8929, 0.8556], ["O", 0.6196, 0.6785, 0.884], ["O", 0.6395, 0.6288, 0.5158], ["O", 0.6395, 0.7428, 0.3476], ["Al", 0.733, 0.1728, 0.2713], ["Al", 0.5113, 0.5591, 0.8356], ["Al", 0.9007, 0.0205, 0.5835], ["O", 0.0888, 0.8534, 0.6477], ["N", 0.1194, 0.1074, 0.4536], ["O", 0.6881, 0.2876, 0.2496], ["O", 0.1622, 0.3604, 0.2442], ["Al", 0.3041, 0.481, 0.5365], ["O", 0.6155, 0.696, 0.7943], ["O", 0.8237, 0.2002, 0.8098], ["Al", 0.421, 0.3609, 0.331], ["Al", 0.2646, 0.7029, 0.5311], ["O", 0.4962, 0.0617, 0.5527], ["O", 0.8306, 0.5694, 0.6811], ["O", 0.2659, 0.8195, 0.5796], ["Al", 0.332, 0.7806, 0.6982], ["O", 0.3733, 0.4827, 0.3153], ["Al", 0.2797, 0.6094, 0.7883], ["Al", 0.2472, 0.1195, 0.4078], ["N", 0.6123, 0.4626, 0.3291], ["O", 0.8534, 0.8818, 0.4784], ["O", 0.1481, 0.3145, 0.5299], ["Al", 0.7077, 0.4035, 0.3851], ["N", 0.6, 0.421, 0.441], ["O", 0.3746, 0.0648, 0.4134], ["Al", 0.9799, 0.9009, 0.808], ["Al", 0.8195, 0.3437, 0.8388], ["O", 0.6225, 0.8287, 0.4582], ["Al", 0.4536, 0.715, 0.4445], ["Al", 0.4163, 0.506, 0.6535], ["Al", 0.3316, 0.2517, 0.7041], ["O", 0.8146, 0.342, 0.7242], ["Al", 0.9826, 0.1359, 0.4285], ["Al", 0.9407, 0.1375, 0.807], ["Al", 0.9847, 0.7346, 0.3824], ["O", 0.8727, 0.2011, 0.2285], ["O", 0.1932, 0.6776, 0.8266], ["Al", 0.4293, 0.0732, 0.7097], ["Al", 0.2185, 0.2022, 0.5108], ["Al", 0.9947, 0.2372, 0.2792], ["Al", 0.7332, 0.6435, 0.348], ["O", 0.6209, 0.2373, 0.3526], ["O", 0.2532, 0.4682, 0.6671], ["Al", 0.4393, 0.4288, 0.435], ["O", 0.4286, 0.5091, 0.5859], ["O", 0.0266, 0.68, 0.7455], ["N", 0.864, 0.9567, 0.8234], ["Al", 0.8489, 0.5058, 0.7401], ["O", 0.4293, 0.2042, 0.7442], ["O", 0.5748, 0.0663, 0.7314], ["O", 0.4583, 0.103, 0.6424], ["O", 0.2331, 0.1314, 0.6609], ["Al", 0.0242, 0.9442, 0.4885], ["O", 0.7391, 0.8941, 0.5701], ["O", 0.6097, 0.1877, 0.4734], ["Al", 0.5735, 0.5038, 0.5653], ["Al", 0.6189, 0.9755, 0.688], ["O", 0.9476, 0.0, 0.6466], ["O", 0.0193, 0.7958, 0.8406], ["O", 0.2877, 0.9072, 0.7167], ["H", 0.0914, 0.9677, 0.2338], ["H", 0.2106, 0.3328, 0.2219], ["H", 0.6193, 0.9463, 0.2911], ["H", 0.8883, 0.2613, 0.2003], ["H", 0.9017, 0.3018, 0.9125], ["H", 0.6003, 0.6798, 0.9198], ["H", 0.2511, 0.7488, 0.8496], ["H", 0.6178, 0.988, 0.8537]]}, "structure_after_r2scan": {"lattice_angstrom": [[11.46, 0.0, 0.0], [-5.73, 9.924, 0.0], [0.0, 0.0, 26.244]], "sites_fractional": [["Mo", 0.1508, 0.7162, 0.0656], ["Se", 0.8155, 0.3842, 0.0037], ["Se", 0.8183, 0.382, 0.13], ["Mo", 0.3172, 0.0491, 0.0655], ["Se", 0.9831, 0.7145, 0.0026], ["Se", 0.9857, 0.7177, 0.1297], ["Mo", 0.1515, 0.2158, 0.0642], ["Se", 0.8171, 0.8816, 0.002], ["Se", 0.8179, 0.8834, 0.1288], ["Mo", 0.3171, 0.5489, 0.0652], ["Se", 0.9834, 0.2158, 0.0015], ["Se", 0.9855, 0.215, 0.1271], ["Mo", 0.484, 0.8828, 0.0652], ["Se", 0.1501, 0.5494, 0.0019], ["Se", 0.1507, 0.5492, 0.1287], ["Mo", 0.484, 0.3819, 0.066], ["Se", 0.1505, 0.0479, 0.0015], ["Se", 0.1505, 0.0503, 0.1281], ["Mo", 0.6507, 0.7159, 0.0659], ["Se", 0.3192, 0.3833, 0.0016], ["Se", 0.3164, 0.3817, 0.1283], ["Mo", 0.8166, 0.0485, 0.0649], ["Se", 0.4841, 0.7157, 0.002], ["Se", 0.483, 0.7159, 0.1287], ["Mo", 0.6507, 0.2159, 0.0665], ["Se", 0.3171, 0.8824, 0.002], ["Se", 0.3179, 0.8828, 0.1289], ["Mo", 0.8181, 0.5498, 0.0672], ["Se", 0.4851, 0.2162, 0.0026], ["Se", 0.4833, 0.215, 0.1295], ["Mo", 0.984, 0.8822, 0.0654], ["Se", 0.6517, 0.5484, 0.0034], ["Se", 0.65, 0.5491, 0.1297], ["Mo", 0.9836, 0.3828, 0.0652], ["Se", 0.6505, 0.0506, 0.002], ["Se", 0.6504, 0.0478, 0.1289], ["O", 0.8791, 0.1436, 0.4746], ["Al", 0.8232, 0.4842, 0.6207], ["Al", 0.9669, 0.5294, 0.5244], ["Al", 0.5421, 0.2819, 0.4876], ["O", 0.0582, 0.8205, 0.4461], ["N", 0.9938, 0.5624, 0.5925], ["O", 0.4742, 0.8701, 0.6503], ["O", 0.2236, 0.5444, 0.5718], ["O", 0.5527, 0.3264, 0.5521], ["O", 0.1512, 0.441, 0.7673], ["O", 0.7039, 0.8854, 0.7175], ["O", 0.7809, 0.0869, 0.6663], ["Al", 0.2561, 0.0254, 0.2976], ["Al", 0.856, 0.2415, 0.6334], ["O", 0.0164, 0.0915, 0.2894], ["Al", 0.6542, 0.5119, 0.684], ["Al", 0.9839, 0.2546, 0.5259], ["N", 0.412, 0.1914, 0.3025], ["O", 0.8535, 0.5652, 0.4984], ["O", 0.9822, 0.1564, 0.7367], ["O", 0.3388, 0.8524, 0.4788], ["Al", 0.146, 0.5011, 0.6325], ["O", 0.8772, 0.3352, 0.9007], ["Al", 0.5582, 0.3255, 0.7868], ["Al", 0.107, 0.9983, 0.6265], ["O", 0.6553, 0.2563, 0.811], ["Al", 0.9605, 0.3305, 0.3702], ["O", 0.4167, 0.7619, 0.3867], ["O", 0.4694, 0.3752, 0.6722], ["N", 0.747, 0.3016, 0.6121], ["O", 0.055, 0.9253, 0.7489], ["O", 0.366, 0.1455, 0.4899], ["O", 0.0674, 0.4069, 0.3165], ["O", 0.162, 0.0212, 0.3545], ["Al", 0.9917, 0.9755, 0.3356], ["O", 0.7603, 0.6849, 0.4155], ["Al", 0.1187, 0.3322, 0.7128], ["O", 0.3205, 0.6542, 0.3051], ["N", 0.4102, 0.712, 0.7427], ["Al", 0.1092, 0.8299, 0.7173], ["Al", 0.2957, 0.768, 0.3443], ["N", 0.0762, 0.0178, 0.5557], ["O", 0.9133, 0.1683, 0.582], ["O", 0.5835, 0.0278, 0.3057], ["O", 0.3512, 0.287, 0.3926], ["Al", 0.1777, 0.7659, 0.4487], ["O", 0.1467, 0.9496, 0.2481], ["Al", 0.2247, 0.3508, 0.8042], ["O", 0.8981, 0.4883, 0.8113], ["Al", 0.4757, 0.0842, 0.3452], ["Al", 0.5976, 0.3156, 0.2921], ["Al", 0.4596, 0.6403, 0.3476], ["Al", 0.8749, 0.0175, 0.6987], ["Al", 0.72, 0.1932, 0.7606], ["Al", 0.4193, 0.9468, 0.6025], ["O", 0.5728, 0.618, 0.6861], ["Al", 0.1175, 0.7198, 0.6179], ["O", 0.3752, 0.637, 0.5012], ["O", 0.9177, 0.7944, 0.3374], ["O", 0.8416, 0.3473, 0.41], ["O", 0.3735, 0.3785, 0.4962], ["O", 0.6723, 0.4611, 0.7485], ["Al", 0.7329, 0.5791, 0.4677], ["O", 0.3282, 0.924, 0.3195], ["O", 0.1235, 0.6323, 0.4922], ["O", 0.061, 0.2906, 0.4055], ["Al", 0.798, 0.2467, 0.4652], ["Al", 0.7, 0.8228, 0.8406], ["O", 0.6894, 0.5282, 0.614], ["Al", 0.572, 0.7206, 0.7357], ["O", 0.1928, 0.6591, 0.6633], ["O", 0.4861, 0.3864, 0.8284], ["O", 0.1469, 0.7203, 0.3824], ["O", 0.3489, 0.5155, 0.8282], ["O", 0.8535, 0.5625, 0.3695], ["O", 0.2512, 0.2985, 0.7432], ["Al", 0.5774, 0.2097, 0.5915], ["O", 0.4465, 0.5654, 0.4115], ["Al", 0.7567, 0.837, 0.4131], ["Al", 0.4389, 0.033, 0.4791], ["Al", 0.0361, 0.6534, 0.8134], ["O", 0.0967, 0.2256, 0.8374], ["Al", 0.7085, 0.8, 0.5145], ["O", 0.9176, 0.3596, 0.5114], ["O", 0.0182, 0.3488, 0.6604], ["O", 0.8929, 0.9885, 0.3872], ["O", 0.857, 0.196, 0.3293], ["Al", 0.2295, 0.4789, 0.2927], ["O", 0.5919, 0.882, 0.856], ["O", 0.6279, 0.6673, 0.8834], ["O", 0.6459, 0.6201, 0.5159], ["O", 0.6425, 0.7374, 0.3477], ["Al", 0.734, 0.1806, 0.286], ["Al", 0.5172, 0.5475, 0.8355], ["Al", 0.9056, 0.0082, 0.5834], ["O", 0.0935, 0.8415, 0.6487], ["N", 0.1271, 0.0975, 0.4535], ["O", 0.6955, 0.2862, 0.2519], ["O", 0.1531, 0.3513, 0.2437], ["Al", 0.3108, 0.4718, 0.5365], ["O", 0.6202, 0.685, 0.794], ["O", 0.8261, 0.1836, 0.8088], ["Al", 0.4212, 0.3488, 0.3311], ["Al", 0.2697, 0.6921, 0.531], ["O", 0.4974, 0.0522, 0.5507], ["O", 0.8345, 0.5564, 0.6815], ["O", 0.2697, 0.8082, 0.579], ["Al", 0.3382, 0.7696, 0.697], ["O", 0.3702, 0.4692, 0.3156], ["Al", 0.2865, 0.5995, 0.7877], ["Al", 0.2642, 0.1102, 0.4097], ["N", 0.6118, 0.46, 0.3287], ["O", 0.8583, 0.8724, 0.4788], ["O", 0.1554, 0.3048, 0.5303], ["Al", 0.7143, 0.3987, 0.385], ["N", 0.6073, 0.4145, 0.4405], ["O", 0.3944, 0.0536, 0.4086], ["Al", 0.9855, 0.8867, 0.8089], ["Al", 0.8235, 0.3263, 0.8395], ["O", 0.6267, 0.8206, 0.4579], ["Al", 0.4571, 0.7077, 0.4437], ["Al", 0.4222, 0.4951, 0.6536], ["Al", 0.335, 0.2402, 0.7048], ["O", 0.8201, 0.3305, 0.7245], ["Al", 0.9933, 0.1306, 0.4287], ["Al", 0.9453, 0.1243, 0.8067], ["Al", 0.9863, 0.7256, 0.3827], ["O", 0.853, 0.1822, 0.2374], ["O", 0.2006, 0.6682, 0.8261], ["Al", 0.4337, 0.0623, 0.7087], ["Al", 0.2251, 0.1941, 0.5099], ["Al", 0.9922, 0.228, 0.2818], ["Al", 0.736, 0.6381, 0.3474], ["O", 0.6355, 0.2419, 0.3499], ["O", 0.258, 0.4548, 0.6668], ["Al", 0.446, 0.4217, 0.4346], ["O", 0.4342, 0.4986, 0.586], ["O", 0.0298, 0.667, 0.7463], ["N", 0.8708, 0.9442, 0.8232], ["Al", 0.853, 0.4931, 0.7408], ["O", 0.4334, 0.1919, 0.7443], ["O", 0.5794, 0.0558, 0.7301], ["O", 0.462, 0.0923, 0.6413], ["O", 0.2365, 0.1193, 0.6618], ["Al", 0.0297, 0.9353, 0.4886], ["O", 0.7427, 0.8836, 0.5704], ["O", 0.6195, 0.1797, 0.4725], ["Al", 0.5781, 0.4925, 0.5646], ["Al", 0.6235, 0.9648, 0.6868], ["O", 0.9511, 0.987, 0.6468], ["O", 0.0201, 0.7788, 0.8419], ["O", 0.2938, 0.8954, 0.7163], ["H", 0.0927, 0.9888, 0.2386], ["H", 0.1977, 0.3231, 0.2197], ["H", 0.5915, 0.9486, 0.3136], ["H", 0.8556, 0.2303, 0.207], ["H", 0.9139, 0.279, 0.91], ["H", 0.616, 0.6668, 0.9197], ["H", 0.2595, 0.7419, 0.8481], ["H", 0.6267, 0.9775, 0.8563]]}, "definitions": "The barrier for holes is the channel's valence edge less the insulator's, and that for electrons is the insulator's conduction edge less the channel's. By our own rule, the glass's valence edge passes over one filled level for every 20 anions, which in oxides usually puts it 0.2 to 0.7 eV under the highest, and with nitrogen can put it further. Its conduction edge passes over up to as many empty levels that are spread over fewer than ten atoms.", "run_times": ["r²SCAN and HSE06 on the channel in our DFT code, 2 runs (3 to 12 atoms): 10 to 58 s each on 16 vCPUs (AMD EPYC).", "melt, quench and vibrations of the glass with PET-MAD, 6 runs (124 atoms): 1,336 to 3,092 s each on 4 vCPUs (AMD EPYC, Intel Xeon).", "r²SCAN relaxation of the glass in our DFT code, 6 runs (124 atoms): 96 to 401 s each on 16 vCPUs (AMD EPYC, Intel Xeon).", "levels of the glass in our DFT code, once with HSE06 and twice with dielectric-dependent PBE0, 6 runs (124 atoms): 102 to 258 s each on 16 vCPUs (AMD EPYC, Intel Xeon).", "melt and quench of the film with PET-MAD, 16 runs (160 atoms): 1,714 to 3,637 s each on 4 vCPUs (AMD EPYC).", "relaxation of the sheet on the film with PET-MAD and D3, 16 runs (196 atoms): 605 to 812 s each on 4 vCPUs (AMD EPYC).", "r²SCAN+rVV10 relaxation of the stack in our DFT code, 16 runs (196 atoms): 85 to 133 s each on 16 vCPUs (AMD EPYC, Intel Xeon)."]}